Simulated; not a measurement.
{"film": "amorphous In–Zn oxide (In:Zn = 1:3)", "defect": "one H in an oxygen vacancy", "method": "Plane-wave PAW DFT in VASP 6.6.1, with the potentials In_d, Ga_d_GW, Zn, O and H, at 450 eV, in a periodic amorphous cell of about 72 metal atoms, made self-consistent at the one k-point (¼, ¼, ¼). Each run begins with a rough one in PBEsol, which in a charged cell gives a BRMIX warning, as it starts from neutral atoms. Every run is a single point at a structure that r²SCAN relaxed in our DFT code, in a cell that a learned potential had quenched. A defect's structure is a minimum from a search about one site. It needn't be the lowest there, nor its charge the stable one. The cell has one defect for about 100 O, and a uniform background cancels any charge. Its O are matched to the perfect film's by the least movement, which also names any vacant site, and a distance from the defect is from the nearest of that site and its H. r²SCAN and LAK are meta-GGAs, and HSE06 is a screened hybrid. A quadrupole coupling, as NMR sees it, is C_Q = eQV_zz/h, where V_zz is the largest principal value in size of the electric field gradient at the nucleus, with the atoms at rest and no spin. η is that tensor's asymmetry, from 0 to 1, and near 1 the sign of C_Q means little. Q is 2.85783 for ²H, −25.58 for ¹⁷O, 772 for ¹¹⁵In, 107 for ⁷¹Ga and 122 for ⁶⁷Zn, in mb (Pyykkö, Mol. Phys. 116, 1328, 2018), the last good to 8%. The cores are frozen, so their polarisation is left out. The atoms described are any H, any hydroxyl's O, the nearest metal to any H on metal and, where electrons are trapped, the nearby metal or pair of metals whose spheres gain most s electrons in r²SCAN. Beside an H, those must also match the metals that hold the electrons in our DFT code. If that leaves no O or no metal, the most changed one is added, which is that within 4 Å whose 1s level the defect moves most, up or down. In, Ga and Zn count as bonded to O within 2.65, 2.35 and 2.5 Å, and to H within 2.45, 2.2 and 2.25, and H to O within 1.3.", "film's_making": "The film is modelled by 7 cubic, periodic and stoichiometric cells of 153 atoms, with no surface and no hydrogen of their own. A learned potential cooled each from a melt, at 30 K/ps from 1,900 to 700 K, at no pressure. Most compositions were cooled more slowly, but those like this one then tend to crystallise. 3 more of this film's cells were dropped for beginning to crystallise. r²SCAN relaxed the cells to zero pressure, though a cube keeps a shear stress of about 1 GPa, and aged them: it put a vacancy (neutral, and +2) or a proton at each O, or a hydride beside each metal atom, relaxed, undid that and relaxed again, and kept any form that was over 0.04 eV lower with no O–O or metal–metal bond. A wider search can still find lower ones. A sputtered or ALD film isn't made so, and its structure may differ.", "known_errors": "Against PySCF's r²SCAN with all electrons in 11 small molecules, the gradients at In, Ga and Zn were on average 10 to 12% too small with the usual potentials, and 2 to 4% with semicore ones, which free the next s and p shells. With either they were about 4% too small at O, and 3% too large at H. In four cells of amorphous InGaZnO₄, semicore potentials raised In's by 10%, Ga's by 9% and Zn's by 4%. No value here is corrected for that. In five defects' cells with the usual potentials, a cutoff of 600 eV or four k-points moved an element's in r²SCAN by under 1% on average. No larger cell was tried, and no second code has repeated a film.", "lab_check": "Against seven measured couplings of Zn, Ga and O in crystalline oxides and hydroxides, r²SCAN's median miss was 20%, which misses our bar of 15%, LAK's 20% and HSE06's 18%. r²SCAN's were 20 to 26% too small at three Ga, 43% at the one Zn, and up to 17% too large at three O. With semicore potentials, which we tried afterwards, its median miss was 18%. We found none at In or H, or in a film.", "series": "Quadrupole couplings: single H atoms in oxygen vacancies in amorphous In–Zn oxide (In:Zn = 1:3)", "cell": {"name": "cell 3, site 134", "atoms_with_no_defect": "In18 Zn54 O81", "side_Å": 12.39, "film's_density_g/cm³": 6.03}, "charge": "−1", "hydrogen_is": "H on metal", "metals_about_the_vacant_site_in_the_perfect_film": "InZn3", "atoms_within_4_Å_of_the_defect_or_described_below,_by_their_numbers_in_this_cell,_xyz_in_Å": "the vacant site: -0.24 0.04 -0.55; H 152: 0.00 0.00 0.00; Zn 50: 1.56 -0.34 0.45; Zn 48: 0.03 1.34 -1.90; In 12: -1.61 0.31 1.04; Zn 51: -0.41 -1.08 -2.23; O 143: -1.35 -1.93 0.77; O 82: 0.99 2.38 -0.34; Zn 42: 1.21 2.00 1.52; O 147: 1.60 -0.03 2.33; O 151: 1.16 -2.22 -1.59; Zn 57: 0.22 -2.85 0.09; O 105: -0.57 1.70 2.28; O 80: -2.82 1.43 -0.28; O 136: 3.07 -0.03 -0.65; O 104: 1.73 1.11 -2.83; O 110: 1.95 -2.56 1.05; O 115: -1.51 -2.66 -2.26; Zn 55: -1.86 0.79 -3.59; Zn 45: -2.68 -2.61 -0.64; Zn 20: 2.68 2.22 -1.41; O 97: -0.23 3.23 -2.62; Zn 60: 0.42 0.61 3.78; Zn 68: -2.62 3.00 -1.48; O 120: -3.06 -0.19 2.45", "about_this_form": ["A wider search in r²SCAN has since found a lower form at this site and charge.", "In r²SCAN this form's highest filled level lies over the conduction edge or within 0.3 eV of it, so in a larger cell the band may take its electrons.", "Its H is bonded as at charge +1, and metals nearby trap the two further electrons. Except in Ga-rich films with no In, such forms nearly always lie over their site's form at +1 in HSE06, even with the Fermi level at the conduction edge."], "nuclei": [{"nucleus": "²H of atom 152", "is": "an H on metal", "neighbours_(and_how_many_O_each_metal_has)": "Zn at 1.66 Å (3 O), In at 1.94 Å (4 O); nearest O at 2.48 and 2.60 Å", "C_Q_MHz": {"r²SCAN": 0.059, "LAK": 0.06, "HSE06": 0.061}, "η": {"r²SCAN": 0.27, "LAK": 0.27, "HSE06": 0.29}}, {"nucleus": "¹⁷O of atom 104", "is": "the most changed O within 4 Å", "neighbours_(and_how_many_O_each_metal_has)": "Zn at 1.90 Å (4 O), Zn at 1.95 Å (3 O), Zn at 2.03 Å (5 O), Zn at 2.06 Å (5 O)", "from_the_defect_Å": 3.19, "in_the_perfect_film": "Zn at 1.93 Å (4 O), Zn at 1.96 Å (5 O), Zn at 1.96 Å (4 O), Zn at 2.03 Å (4 O)", "moved_from_there_Å": 1.4, "in_the_perfect_film_in_r²SCAN": {"C_Q_MHz": 2.66, "η": 0.14}, "C_Q_MHz": {"r²SCAN": -2.1, "LAK": -2.03, "HSE06": -2.18}, "η": {"r²SCAN": 0.18, "LAK": 0.24, "HSE06": 0.23}}, {"nucleus": "⁶⁷Zn of atom 50", "is": "the nearest metal to an H on metal", "neighbours": "O at 1.89, 1.90 and 2.33 Å; H at 1.66 Å; nearest metal Zn at 2.60 Å", "from_the_defect_Å": 1.66, "in_the_perfect_film": "O at 1.91, 1.91 and 1.95 Å; nearest metal Zn at 2.57 Å", "moved_from_there_Å": 0.26, "in_the_perfect_film_in_r²SCAN": {"C_Q_MHz": 45.5, "η": 0.23}, "C_Q_MHz": {"r²SCAN": 33.9, "LAK": 34.7, "HSE06": 34.9}, "η": {"r²SCAN": 0.63, "LAK": 0.61, "HSE06": 0.65}}, {"nucleus": "⁶⁷Zn of atom 51", "is": "a metal with a share of the trapped electrons", "neighbours": "O at 1.93 and 2.04 Å; nearest metal Zn at 2.48 Å", "from_the_defect_Å": 2.03, "in_the_perfect_film": "O at 1.89, 1.93, 2.00 and 2.04 Å; nearest metal Zn at 2.90 Å", "moved_from_there_Å": 0.44, "s_electrons_gained_in_r²SCAN": 0.1, "in_the_perfect_film_in_r²SCAN": {"C_Q_MHz": -25.9, "η": 0.39}, "C_Q_MHz": {"r²SCAN": 40.7, "LAK": 41.9, "HSE06": 41.6}, "η": {"r²SCAN": 0.68, "LAK": 0.69, "HSE06": 0.72}}, {"nucleus": "⁶⁷Zn of atom 48", "is": "a metal with a share of the trapped electrons", "neighbours": "O at 1.95, 2.04 and 2.11 Å; nearest metal Zn at 2.48 Å", "from_the_defect_Å": 1.89, "in_the_perfect_film": "O at 1.94, 1.96, 1.99 and 2.03 Å; nearest metal Zn at 2.90 Å", "moved_from_there_Å": 0.28, "s_electrons_gained_in_r²SCAN": 0.06, "in_the_perfect_film_in_r²SCAN": {"C_Q_MHz": 34.5, "η": 0.37}, "C_Q_MHz": {"r²SCAN": 14.5, "LAK": 15.2, "HSE06": 15.5}, "η": {"r²SCAN": 0.68, "LAK": 0.75, "HSE06": 0.74}}], "other_atoms_within_4_Å": {"columns": "the atom (and its neighbours), its distance from the defect in Å, C_Q in MHz in the perfect film in r²SCAN, the same here in r²SCAN, LAK and HSE06, and η here in r²SCAN", "rows": ["In 12 (4 O and 1 H, was 5 O) 1.94 -272 -132 -132 -136 0.14", "O 143 (InZn3) 2.48 1.91 2.18 2.14 2.17 0.67", "O 82 (Zn4) 2.60 1.89 1.85 1.77 1.88 0.98", "Zn 42 (4 O) 2.79 21.4 30.2 30.7 30.6 0.18", "O 147 (Zn5) 2.83 -4.02 -3.09 -3.00 -3.20 0.89", "O 151 (InZn3, was InZn4) 2.85 1.84 2.73 2.61 2.80 0.44", "Zn 57 (4 O) 2.86 23.1 14.1 14.5 14.6 0.67", "O 105 (In2Zn2) 2.90 2.72 -2.64 -2.46 -2.82 0.79", "O 80 (In2Zn2) 2.94 -1.95 -3.51 -3.31 -3.73 0.25", "O 136 (In2Zn2) 3.14 -2.71 3.59 -3.45 3.74 0.98", "O 110 (InZn4, was InZn3) 3.38 1.55 -1.85 -1.75 -1.93 0.69", "O 115 (Zn4) 3.45 1.96 2.36 2.27 2.42 0.47", "Zn 55 (3 O, was 4 O) 3.52 49.0 -20.8 -20.8 -21.5 0.59", "Zn 45 (4 O) 3.61 15.4 15.4 15.7 15.7 0.95", "Zn 20 (5 O, was 3 O) 3.73 51.0 16.2 16.7 16.6 0.46", "O 97 (Zn4) 3.80 3.35 -2.39 -2.29 -2.43 0.93", "Zn 60 (4 O) 3.85 35.1 34.8 35.5 35.4 0.69", "Zn 68 (4 O) 3.91 28.9 33.6 34.2 34.4 0.86", "O 120 (In2Zn) 3.93 4.05 3.93 3.62 4.17 0.70"]}, "run_times": ["r²SCAN ground state, with core levels and field gradients, in VASP, 2 runs (153 atoms): 362 to 503 s each on 16 vCPUs (AMD EPYC).", "LAK ground state, with core levels and field gradients, in VASP (153 atoms): 441 s on 16 vCPUs (AMD EPYC).", "HSE06 ground state, with core levels and field gradients, in VASP (153 atoms): 3,315 s on 16 vCPUs (AMD EPYC)."]}